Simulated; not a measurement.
{"formula": "SrFe4Si6", "space_group": "I-42m", "property": "Bader charges", "method": {"name": "r²SCAN, with Bader's analysis of the density", "program": "our DFT code", "known_error": "In our tests on over 100 crystals, our DFT code's and VASP's mean charges of an element differed by 0.01 e in the median, and by about 0.3 e at most, in perchlorates, where our DFT code's match a calculation with all the electrons."}, "notes": ["Sites are numbered by element in the order of the structure's list, and are given only where an element's atoms differ by 0.05 e or more.", "A range is over the atoms of one site, which the magnetic order or its distortion makes unlike.", "A Bader charge is not an oxidation state: in a salt it's usually smaller, and in an alloy it also counts how the atoms share the space.", "Our own script averages the atoms' charges, and gives any maximum of the density on a bond between two like atoms of a non-metal or metalloid to those atoms.", "Electrons between the atoms, as in an electride, count as an atom's unless the density has a maximum there.", "The remaining notes are on the crystal's structure and ground state.", "r²SCAN puts the magnetic metals Cr, Fe and Co too low in energy beside many of their compounds, so one that has been made can seem unstable, most of all where that element is among its competing phases.", "r²SCAN can give a metal moments that are too large, or that the real one lacks, and can choose the wrong order."], "caution": "The crystal's structure or ground state is in some doubt; see the notes after the results.", "structure": {"cell": {"a": 6.142, "c": 8.439}, "sites": [["Sr", "2a", 0, 0, 0], ["Fe", "8i", 0.1569, 0.1569, 0.4094], ["Si", "4c", 0, 0.5, 0], ["Si", "8i", 0.1877, 0.1877, 0.6991]], "relaxed_in": "r²SCAN", "starting_structure": "a guess, made by putting other elements into a known structure and scaling its cell"}, "values": {"mean_charges_e": {"Sr": 1.25, "Fe": -0.4, "Si": 0.06}, "charges_of_unlike_sites_e": {"Si1": {"from": -0.13, "to": 0.02}, "Si2": 0.11}, "mean_basin_volumes_Å3": {"Sr": 15.2, "Fe": 12.5, "Si": 15.6}}, "ground_state": {"method": "r²SCAN", "program": "our DFT code", "energy_above_hull_meV_per_atom": 224, "magnetic_order": "antiferromagnetic"}, "notes_on_the_results": {"notes": ["The remaining notes are on the crystal's structure and ground state.", "In its magnetic order, a distortion strains the crystal by up to 0.6% and shifts atoms by up to 0.10 Å, which is averaged out in the structure that is given."]}, "run_times": {"this_property": ["Our DFT code, r²SCAN single point with Bader charges (22 atoms, 108 k-points, spin-polarised): 87 s on 16 vCPUs (AMD EPYC)."]}}